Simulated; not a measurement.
{"formula": "SrNiPdAs2", "space_group": "P4/nmm", "property": "plasma frequency and Fermi velocity", "method": {"name": "r²SCAN", "program": "The DFT code and BoltzTraP2 26.3.1", "known_error": "In our tests on 28 metals, its plasma frequencies missed the measured ones by 13% in the median and were mostly too high, most of all in the magnets Fe and FeSn, at 1.7 and 2.6 times the measured."}, "notes": ["BoltzTraP2 interpolated the bands from 1768 irreducible k-points. The sums over the Fermi surface are at 300 K, without spin–orbit coupling. The plasma frequency is Drude's, unscreened. All electrons are taken to have one mean free path λ, which isn't calculated. Correlations that make electrons heavier are left out."], "values": {"plasma_frequency_eV": 4.02, "rms_fermi_velocity_1e5_m_per_s": 4.49, "resistivity_times_mean_free_path_1e-16_ohm_m2": 15.9, "lowest_plasma_frequency_eV": 1.51, "highest_plasma_frequency_eV": 4.8, "resistivity_times_mean_free_path_along_best_axis_1e-16_ohm_m2": 11.3, "resistivity_times_mean_free_path_along_worst_axis_1e-16_ohm_m2": 81.6}, "structure": {"origin_choice": 2, "cell": {"a": 4.329, "c": 10.017}, "sites": [["Sr", "2c", 0.25, 0.25, 0.2435], ["Ni", "2a", 0.75, 0.25, 0], ["Pd", "2c", 0.25, 0.25, 0.6326], ["As", "2b", 0.75, 0.25, 0.5], ["As", "2c", 0.25, 0.25, 0.889]], "relaxed_in": "r²SCAN", "starting_structure": "a calculated one from the Open Quantum Materials Database"}, "ground_state": {"method": "r²SCAN", "program": "dft", "energy_above_hull_meV_per_atom": 58, "magnetic_order": "none"}, "notes_on_the_results": {"notes": ["The plasma frequency is 4.80 eV in the ab plane and 1.51 along c, with a root mean square of 4.02. On their own k-mesh, these sums have 0.58 states per eV and atom at the Fermi level.", "The resistivity times λ is 11.3 × 10⁻¹⁶ Ω m² in the ab plane and 81.6 along c, with a harmonic mean of 15.9."]}, "run_times": {"this_property": ["r²SCAN single point with band energies (10 atoms, 256 k-points, bands at 50 k-points): 30 s on 4 vCPUs (Intel Xeon).", "r²SCAN single point with band energies, 9 runs (10 atoms, 256 k-points): from 15 s (bands at 126 k-points) to 52 s (bands at 320 k-points) on 16 vCPUs (Intel Xeon), summing to 4.4 min.", "BoltzTraP2, band interpolation and Boltzmann transport, 5 runs (10 atoms, 6 bands): from 4 s (50 irreducible k-points) to 29 s (1,768 irreducible k-points) on 4 vCPUs (AMD EPYC), summing to 52 s.", "Together these used 76 vCPU-minutes."]}}